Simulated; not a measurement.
{"formula": "Cs3KCl4", "space_group": "Cmmm", "property": "spin–orbit splittings at the band edges", "method": {"name": "r²SCAN with spin–orbit coupling", "program": "dft", "known_error": "In our tests on 11 semiconductors with no atom heavier than tellurium, r²SCAN's split-off energies were typically 5% under the measured ones (in Carrier and Wei, arXiv:cond-mat/0403409), while its gaps are usually too narrow, and its spin splittings have had only one test against measurement (Sakano et al., arXiv:1205.3005)."}, "notes": ["The bands, and so the gap, were made self-consistent with spin–orbit coupling, with no atom moved.", "The crystal has an inversion, which with time reversal keeps every level twofold, so no band's spins are split.", "Coordinates of k are in the reciprocal axes of the conventional cell.", "The remaining notes are on the crystal's structure and ground state.", "The gap of a halide in r²SCAN+rVV10 is typically 25 to 35% too narrow, by our tests."], "structure": {"cell": {"a": 9.609, "b": 13.53, "c": 4.767}, "sites": [["Cs", "2a", 0, 0, 0], ["Cs", "4f", 0.25, 0.25, 0.5], ["K", "2b", 0.5, 0, 0], ["Cl", "4h", 0.2688, 0, 0.5], ["Cl", "4i", 0, 0.261, 0]], "relaxed_in": "r²SCAN+rVV10", "starting_structure": "a calculated one from the Alexandria database"}, "values": {"r²SCAN_gap_without_the_coupling_eV": 5.45, "r²SCAN_gap_with_the_coupling_eV": 5.38, "valence_top_at": "zone-boundary point k = (0, 1, 0.5)", "conduction_bottom_at": "Γ", "valence_spin_splitting_meV": 0, "valence_spin_splitting_coefficient_α_eV_Å": 0, "conduction_spin_splitting_meV": 0, "conduction_spin_splitting_coefficient_α_eV_Å": 0}, "ground_state": {"method": "r²SCAN+rVV10", "program": "dft", "energy_above_hull_meV_per_atom": 47, "magnetic_order": "none"}, "notes_on_the_results": {"notes": ["Without the coupling, the valence edge at the zone-boundary point k = (0, 1, 0.5) has three levels within 20 meV. With it, the second pair of levels there lies 24 meV lower than the first, and the third 173 meV lower. The closest fit to one threefold level has a split-off energy of 160 meV. That doesn't count as a value, since without the coupling another level lies only 266 meV beyond them, and may be among those pairs.", "Without the coupling, the conduction edge isn't a threefold level that lies clear of the other bands, so it gets no split-off energy."]}, "run_times": {"this_property": ["r²SCAN single point, 2 runs (8 atoms): 5 s (32 k-points) and 8 s (120 k-points) on 4 vCPUs (Intel Xeon).", "r²SCAN single point with band energies, 2 runs (8 atoms, 32 k-points): 9 s (bands at 65 k-points) and 12 s (bands at 19 k-points) on 4 vCPUs (Intel Xeon).", "r²SCAN+SOC single point with band energies (8 atoms, 32 k-points, with a search for the band edges over many further k-points): 10 s on 16 vCPUs (Intel Xeon).", "Together these used 4.9 vCPU-minutes."]}}